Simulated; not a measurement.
{"formula": "Sr3PtBi2", "space_group": "Pnma", "property": "relaxed structure and formation energy", "method": {"name": "r²SCAN+rVV10", "program": "dft"}, "notes": ["A learned potential took the relaxation's first steps, and DFT finished it. No distortion of lower symmetry was looked for, except any that an order of spins or orbitals brings, so the crystal may be unstable against one.", "The values with spin–orbit coupling rest on a further run, with no atom moved. All the others leave it out. In our tests on four compounds of Pb, formation energies lay 0.12 eV per atom below measured enthalpies on average without the coupling, and 0.03 below with it.", "The hull is built from a list of measured and predicted phases of these elements, in the same method. Most of those were relaxed by a learned potential and then loosely by DFT, which in a few left the potential's cell as it was.", "In our tests the cohesive energies of 22 transition metals missed by 0.4 eV per atom on average, and a compound carries its elements' errors in proportion.", "Without spin–orbit coupling, which lowers free atoms of Tl, Pb, Bi and Po, the cohesive energy is too high.", "A label such as Sr1 counts that element's sites, in the structure's order.", "The formation energy is relative to fcc Sr (ferromagnetic in r²SCAN+rVV10, unlike the real metal; the moments lower that metal by about 8 meV per Sr atom), fcc Pt and rhombohedral Bi.", "Our list of phases has no other structure of this formula, so none was compared."], "caution": "Some of these results are doubtful; see the notes after them.", "structure": {"cell": {"a": 13.061, "b": 4.783, "c": 12.593}, "sites": [["Sr", "4c", 0.0556, 0.25, 0.1243], ["Sr", "4c", 0.2313, 0.25, 0.8002], ["Sr", "4c", 0.3856, 0.25, 0.0475], ["Pt", "4c", 0.1222, 0.25, 0.3664], ["Bi", "4c", 0.3019, 0.25, 0.4971], ["Bi", "4c", 0.4905, 0.25, 0.8051]], "relaxed_in": "r²SCAN+rVV10", "before_relaxation": {"source": "a calculated one from the Alexandria database", "space_group": "Pnma", "cell": {"a": 13.207, "b": 4.836, "c": 12.779}, "sites": [["Sr", "4c", 0.0567, 0.25, 0.1247], ["Sr", "4c", 0.2308, 0.25, 0.8014], ["Sr", "4c", 0.3865, 0.25, 0.047], ["Pt", "4c", 0.1227, 0.25, 0.3669], ["Bi", "4c", 0.3018, 0.25, 0.4977], ["Bi", "4c", 0.4901, 0.25, 0.8048]]}}, "values": {"formation_energy_eV_per_atom": -1.017, "energy_above_hull_meV_per_atom": 40, "cohesive_energy_eV_per_atom": 3.86, "band_gap_eV": 0.0, "states_at_fermi_level_per_eV_per_atom": 0.03, "unenhanced_sommerfeld_coefficient_mJ_per_K2_per_mol_of_atoms": 0.08, "density_g_per_cm3": 7.39, "volume_Å3_per_atom": 32.78, "magnetic_order": "none", "formation_energy_with_spin_orbit_eV_per_atom": -0.982, "band_gap_with_spin_orbit_eV": 0.0, "states_at_fermi_level_with_spin_orbit_per_eV_per_atom": 0.04, "dimensions_of_bonding": 3, "is_polar": false, "nearest_neighbours_Å": {"Pt–Bi": 2.87, "Sr–Pt": 3.17}, "neighbours": {"Sr1": "1 Pt at 3.17 Å and 5 Bi (2 at 3.36, 2 at 3.43 and 1 at 3.65 Å)", "Sr2": "2 Pt at 3.17 Å, 5 Bi (4 at 3.39 to 3.47 and 1 at 3.93 Å) and 1 Sr at 3.71 Å", "Sr3": "3 Pt (1 at 3.28 and 2 at 3.31 Å), 5 Bi (1 at 3.35, 2 at 3.43 and 2 at 3.48 Å) and 1 Sr at 3.71 Å", "Pt": "3 Bi (1 at 2.87 and 2 at 2.91 Å) and 6 Sr (3 at 3.17, 1 at 3.28 and 2 at 3.31 Å)", "Bi1": "1 Pt at 2.87 Å and 8 Sr at 3.43 to 3.93 Å", "Bi2": "2 Pt at 2.91 Å (110° apart) and 7 Sr at 3.35 to 3.43 Å"}, "lowest_mixture_of_other_formulas": [{"formula": "Sr4Bi3", "space_group": "Pbam", "share_of_atoms": 0.5, "formation_energy_eV_per_atom": -1.121, "structure_is_by_analogy": true}, {"formula": "Sr11Bi10", "space_group": "I4/mmm", "share_of_atoms": 0.25, "formation_energy_eV_per_atom": -1.06, "structure_is_from": "the Materials Project"}, {"formula": "SrPt2", "space_group": "Fd-3m", "share_of_atoms": 0.25, "formation_energy_eV_per_atom": -0.928, "structure_is_from": "the Materials Project"}], "energy_above_that_mixture_meV_per_atom": 40}, "notes_on_the_results": {"notes": ["The states at the Fermi level are averaged over about 0.1 eV. Its bands overlap so little that this average may be what gives it most of them, so they and the Sommerfeld coefficient are only rough.", "The Sr₄Bi₃ in the mixture lies 22 meV per atom below a measured form, which is in space group I-43d (COD 4344124).", "The relaxed crystal is itself among the listed phases, one from Alexandria.", "No moments survive from a start with parallel spins.", "Any gap is under 0.05 eV, as the valence and conduction bands touch or nearly do. They are at most 0.03 eV apart.", "With spin–orbit coupling it has no gap, as the valence and conduction bands touch.", "Its bands, in r²SCAN+rVV10, touch or overlap only slightly, and that functional can close a real gap."], "on_the_method": {"known_error": "On compounds with a large volume per atom in our tests, it missed measured formation enthalpies by 0.06 eV per atom and volumes by 1.7% on average. Its competing phases and elements may have used any of our builds. Put on one zero, their energies agreed within 0.13 meV per atom in nine of ten, but about one magnetic run in fifty ended in another state."}}, "run_times": {"relaxation_and_ground_state": ["The learned potential PET-MAD, first guess at the structure, which DFT may not use (24 atoms): 11 s on 4 vCPUs (AMD EPYC).", "r²SCAN+rVV10 single point, 3 runs (24 atoms): from 15 s (40 k-points, light settings) to 76 s (12 k-points, spin-polarised) on 4 vCPUs, summing to 2.6 min.", "r²SCAN+rVV10 single point (24 atoms, 126 k-points): 3 s on one H100 GPU.", "r²SCAN+rVV10 relaxation (24 atoms, 48 k-points, 5 steps): 54 s on 16 vCPUs (Intel Xeon).", "r²SCAN+rVV10 single point with band energies (24 atoms, 72 k-points, bands at 89 k-points): 4 s on one H100 GPU.", "r²SCAN+rVV10 single point with band energies (24 atoms, 72 k-points, bands at 24 k-points): 3.5 min on 4 vCPUs (Intel Xeon Platinum 8259CL).", "r²SCAN+rVV10 single point with band energies (24 atoms, 72 k-points, bands at 7 k-points): 17 s on 16 vCPUs (Intel Xeon).", "r²SCAN+rVV10 single point with density of states (24 atoms, 32 k-points, 256-point k-mesh for the density of states): 4.2 min on 4 vCPUs (Intel Xeon Platinum 8259CL).", "r²SCAN+rVV10+SOC single point with density of states (24 atoms, 32 k-points, 256-point k-mesh for the density of states): 18 min on 16 vCPUs (Intel Xeon).", "r²SCAN+rVV10+SOC single point with band energies (24 atoms, 32 k-points, bands at 16 k-points): 31 s on 16 vCPUs (AMD EPYC 9R45).", "Together these used 6.0 vCPU-hours and 7 s of an H100."]}}